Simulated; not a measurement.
{"formula": "NiSc2N2", "space_group": "I4/mmm", "property": "band gap", "method": {"name": "HSE06, without phonons or spin–orbit coupling", "program": "dft", "known_error": "In our tests HSE06 closed several narrow gaps, of up to 0.3 eV, and an optical one of 0.75 eV. A zero can also be false where the real crystal has a lower symmetry."}, "notes": ["The calculation keeps the crystal's symmetry, so it could miss a gap that needs orbitals or charges to order, or atoms to pair."], "values": {"band_gap_eV": 0.0}, "structure": {"cell": {"a": 3.159, "c": 11.732}, "sites": [["Ni", "2a", 0, 0, 0], ["Sc", "4e", 0, 0, 0.3438], ["N", "4e", 0, 0, 0.1598]], "relaxed_in": "r²SCAN", "starting_structure": "a calculated one from the Alexandria database"}, "ground_state": {"method": "r²SCAN", "program": "dft", "energy_above_hull_meV_per_atom": 135, "band_gap_eV": 0.0, "magnetic_order": "none"}, "run_times": {"this_property": ["HSE06 single point with band energies (5 atoms, 243 k-points, bands at 8 k-points): 8 s on 16 vCPUs (AMD EPYC).", "HSE06 single point (5 atoms, 243 k-points): 6 s on 16 vCPUs (AMD EPYC).", "Together these used 3.7 vCPU-minutes."]}}